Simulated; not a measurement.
{"formula": "CaRh2B2", "space_group": "Fddd", "property": "lattice thermal conductivity", "of": {"temperature_K": 300}, "method": {"name": "the phonons' Boltzmann equation with three-phonon, four-phonon and isotope scattering but none by electrons, and wave-like tunnelling between branches, on forces from r²SCAN", "program": "The DFT code, phono3py 4.13 and FourPhonon 1.3, with our own scripts for the force constants", "known_error": "In our test on six metals, against the lattice's part in published calculations that have the electrons' scattering, three came within 15% and three were about 2 to 4 times too high, and four carbides and nitrides that we checked for their high values were 4 to 9 times too high."}, "notes": ["The crystal is taken as perfectly ordered, and any mixing of its elements on one kind of site, as in a solid solution, would usually lower the conductivity, and greatly if their masses differ widely.", "The conductivity is a mean over directions, for the perfect lattice as it is at 0 K, whether or not that survives to this temperature.", "The force constants were fitted to the forces in 128 randomly displaced supercells, without the long-range forces of Born charges, which need a gap.", "In r²SCAN the crystal has no gap, or one of under 0.1 eV. Heat that electrons carry, which is most of a good metal's, is left out, and so is their scattering of phonons. In our test, InAs, InSb and black phosphorus, whose calculated gaps are under 0.1 eV, came within 13% of their measured conductivities. Cu, TiC and θ-TaN came within 15% of the lattice's part in published calculations that have that scattering, but W was 4 times as high. Al was about 2 to 3.5 times as high as published even without it.", "The strongest bonds set the cubic forces' share, which says little of a loosely held atom.", "The carriers' medians are weighted by the heat that each mode carries, and that of the free path needn't be the product of the other two. These medians follow whichever modes still carry the heat, so more scattering can raise them.", "Branches are counted from the lowest at each wavevector.", "The phonons' mesh has 900 wavevectors, and a listed mode's share of the heat is that of all its equivalent wavevectors together. The modes nearest Γ also stand for the longer waves that the mesh misses, so their shares, and those of the lowest frequencies, depend on the mesh.", "Tunnelling between branches is in the conductivity, and is left out of the shares of the heat and of the medians. Tunnelling isn't calculated again for any figure in grains, with one isotope or without four-phonon scattering.", "The grains' walls are taken to scatter every phonon.", "The heat capacity and the diffusivity too are the vibrations' alone.", "The supercells' electrons are smeared by 0.2 eV, which weakens any anomaly that comes from the Fermi surface.", "Wavevectors q are in the reciprocal axes of the conventional cell."], "values": {"conductivity_W_per_m_K": 14, "conductivity_by_axis_W_per_m_K": {"a": 14, "b": 15, "c": 14}, "isotopically_pure_conductivity_W_per_m_K": 14, "conductivity_in_100_nm_grains_W_per_m_K": 8.5, "lattice_thermal_diffusivity_mm2_per_s": 5.9, "isochoric_heat_capacity_MJ_per_m3_K": 2.34, "heat_carriers": {"median_free_path_nm": 49, "median_speed_km_per_s": 3.0, "median_lifetime_ps": 16, "percent_of_heat_capacity_that_carries_half_the_heat": 1.8}, "frequency_below_which_heat_is_carried_cm-1": {"50%": 80, "90%": 180}, "percent_of_heat_by_frequency_cm-1": {"0 to 50": 25, "50 to 75": 22, "75 to 100": 19, "100 to 125": 11, "125 to 150": 8, "150 to 175": 5, "175 to 200": 3, "200 to 225": 2, "225 to 250": 3, "over 250": 2}, "percent_of_heat_by_branch": {"1": 25, "2": 21, "3": 28, "4": 5, "5": 4, "6": 3, "7 to 30": 15}, "modes_that_carry_the_most_heat": [{"branch": 3, "at": "q = (1/9, 0, 0)", "equivalent_wavevectors": 2, "frequency_cm-1": 34, "speed_km_per_s": 5.4, "lifetime_ps": 100, "percent_of_heat": 2.4}, {"branch": 3, "at": "q = (1/9, 1/5, 1/5)", "equivalent_wavevectors": 8, "frequency_cm-1": 71, "speed_km_per_s": 5.8, "lifetime_ps": 24, "percent_of_heat": 2.1}, {"branch": 3, "at": "q = (0, 0, 1/5)", "equivalent_wavevectors": 2, "frequency_cm-1": 38, "speed_km_per_s": 5.9, "lifetime_ps": 69, "percent_of_heat": 1.9}, {"branch": 3, "at": "q = (1/9, 1/5, 0)", "equivalent_wavevectors": 4, "frequency_cm-1": 60, "speed_km_per_s": 5.8, "lifetime_ps": 34, "percent_of_heat": 1.8}, {"branch": 3, "at": "q = (0, 1/5, 1/5)", "equivalent_wavevectors": 4, "frequency_cm-1": 59, "speed_km_per_s": 6.0, "lifetime_ps": 31, "percent_of_heat": 1.7}, {"branch": 3, "at": "q = (1/9, 0, 1/5)", "equivalent_wavevectors": 4, "frequency_cm-1": 56, "speed_km_per_s": 6.2, "lifetime_ps": 31, "percent_of_heat": 1.6}, {"branch": 3, "at": "q = (0, 1/5, 0)", "equivalent_wavevectors": 2, "frequency_cm-1": 48, "speed_km_per_s": 6.5, "lifetime_ps": 33, "percent_of_heat": 1.3}, {"branch": 1, "at": "q = (1/9, 1/5, 1/5)", "equivalent_wavevectors": 8, "frequency_cm-1": 29, "speed_km_per_s": 2.9, "lifetime_ps": 58, "percent_of_heat": 1.3}], "heat_capacity_weighted_anharmonic_linewidth_percent_of_frequency": 1.1, "cubic_forces_at_classical_thermal_displacements_percent_of_harmonic": 15, "four_phonon_percent_of_heat_carrying_phonons_scattering": 4, "tunnelling_percent_of_conductivity": 2}, "structure": {"origin_choice": 2, "cell": {"a": 5.923, "b": 9.224, "c": 10.514}, "sites": [["Ca", "8a", 0.125, 0.125, 0.125], ["Rh", "16g", 0.125, 0.125, 0.4946], ["B", "16f", 0.125, 0.4488, 0.125]], "relaxed_in": "r²SCAN", "starting_structure": "a measured one from the Crystallography Open Database"}, "ground_state": {"method": "r²SCAN", "program": "dft", "energy_above_hull_meV_per_atom": 0, "magnetic_order": "none"}, "notes_on_the_results": {"notes": ["The conductivity would be 5% higher without four-phonon scattering, and 1% higher in the relaxation-time approximation.", "Our own correction for the longest sound waves, which phono3py's mesh samples poorly, gives 10% of the conductivity.", "A separate calculation of its harmonic spectrum, by frozen waves, found no imaginary mode at its own wavevectors."]}, "run_times": {"this_property": ["Drawing of randomly displaced supercells: 1 s on 4 vCPUs (Intel Xeon).", "r²SCAN single point, 132 runs: from 10 s (30 atoms, 36 k-points) to 2.3 min (50 atoms, 72 k-points) on 16 vCPUs, summing to 74 min.", "phono3py and FourPhonon, phonon Boltzmann transport with three-phonon scattering and randomly sampled four-phonon processes, after a fit of force constants to given forces (10 atoms, 900 three-phonon q-points): 4.1 min on 16 vCPUs (AMD EPYC).", "Together these used 21 vCPU-hours."]}}